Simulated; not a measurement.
{"material": "Pt(111) on N-ended Ta₂N(−12−11) (ε-Fe₂N structure)", "family": "metal films on ceramics with which they would react", "design": {"metal": "Pt(111)", "substrate": "Ta2N(-12-11):N"}, "interface": "Pt(111) on N-ended Ta₂N(−12−11) (ε-Fe₂N structure)", "metal_structure": "fcc", "model": "A clean film on a clean face, at 0 K. It is strained to a common cell with at least six of its atoms to a layer, and never to a smaller one or a multiple of that, even where the two lattices match, so it usually meets the face at many different sites. The work of adhesion is the work to part them, or twice the metal's surface energy if that is less. The contact angle follows from it by the Young–Dupré equation.", "method": "r²SCAN+rVV10 with PAW at 450 eV, in the DFT code. The learned potential PET-MAD searched for the face's reconstruction and the film's placing, and DFT relaxed the lowest that it found, with the ceramic's lower half held and the film's outer layers rigid. There is no dipole correction. Each material's crystal and surface energy, and an insulator's band edges, were calculated once beforehand, and aren't among this design's timed runs.", "check_against_measurements": {"summary": "This method failed its check. On 45 pairs that would react, changes in the work of adhesion were 1.3 J/m² from those of liquid drops, mostly read at second hand, where 0.45 was allowed and predicting none gives 0.94. Under half of the large changes had the right sign. The drops' works were divided by 0.78, for temperature. A real drop lies on the products of its reaction, while this film lies on the unreacted crystal. The angle was not scored, and the height and any barrier are unchecked.", "properties": {}}, "warnings": ["This face's ending names its highest atoms, or an ionic crystal's highest cation, which needn't make up its whole outer plane."], "work_of_adhesion_J_per_m2": 4.12, "work_to_part_J_per_m2": 4.12, "work_to_part_before_sides_relax_J_per_m2": 5.39, "work_to_part_by_PET_MAD_J_per_m2": 3.59, "given_back_as_sides_relax_J_per_m2": {"film": 0.3, "ceramic": 0.97}, "contact_angle_degrees": 16, "metal_surface_energy_J_per_m2": 2.1, "ceramic_surface_energy_mean_of_both_faces_J_per_m2": 2.78, "first_layer_above_highest_ceramic_atom_angstrom": 1.65, "first_layer_to_nearest_ceramic_atom": {"Pt–Ta": {"least_angstrom": 2.57, "mean_angstrom": 2.7, "film_atoms": 8, "film_atoms_near_the_least": 8, "near_means_within_angstrom": 0.35}, "Pt–N": {"least_angstrom": 2.02, "mean_angstrom": 2.92, "film_atoms": 8, "film_atoms_near_the_least": 1, "near_means_within_angstrom": 0.35}}, "in_the_top_angstrom_of_a_cell_of_the_bare_face": "3 N and 2 Ta", "area_angstrom2": 51.1, "film_principal_strains": [0.0058, -0.0492], "angle_as_laid_between_film_shortest_in_plane_bond_and_face_shortest_repeat_degrees": 19.3, "k_mesh": [4, 4, 1], "crystals": ["Ta₂N is indexed in P-31m, with a = 5.279 Å, c = 4.921 Å, as DFT relaxed it. It started from the Materials Project's entry mp-1079438, which PET-MAD relaxed first."], "structure_relaxed_by_PET_MAD": {"cell_angstrom": [[1.424, 7.075, 0.0], [-7.217, 0.0, 0.0], [0.0, 0.0, 27.844]], "elements": ["Ta", "Ta", "Ta", "N", "N", "Ta", "Ta", "Ta", "N", "Ta", "Ta", "Ta", "N", "N", "Ta", "Ta", "Ta", "N", "Ta", "Ta", "Ta", "N", "N", "Ta", "Ta", "Ta", "N", "Ta", "Ta", "Ta", "N", "N", "Ta", "Ta", "Ta", "N", "Pt", "Pt", "Pt", "Pt", "Pt", "Pt", "Pt", "Pt", "Pt", "Pt", "Pt", "Pt", "Pt", "Pt", "Pt", "Pt", "Pt", "Pt", "Pt", "Pt", "Pt", "Pt", "Pt", "Pt", "Pt", "Pt", "Pt", "Pt", "Pt", "Pt", "Pt", "Pt"], "positions_angstrom": [[-5.259, 1.602, 5.676], [0.049, 3.865, 5.649], [-1.993, 6.359, 5.649], [-0.21, 1.796, 5.5], [-4.072, 6.513, 5.501], [-4.311, 4.387, 5.88], [-2.342, 1.981, 5.88], [1.061, 6.776, 5.95], [-0.458, 5.533, 6.813], [-1.964, 4.3, 7.81], [-0.057, 1.908, 7.843], [-3.933, 6.642, 7.844], [-4.104, 4.486, 7.971], [-2.204, 2.166, 7.97], [-2.381, 0.018, 8.198], [-6.243, 4.736, 8.197], [-4.323, 2.368, 8.208], [-5.792, 1.166, 9.18], [1.347, 7.016, 10.158], [-3.904, 4.668, 10.194], [-1.99, 2.328, 10.194], [-2.191, 0.191, 10.383], [-6.039, 4.893, 10.379], [-6.275, 2.766, 10.493], [-4.321, 0.38, 10.498], [-0.959, 5.126, 10.605], [-2.463, 3.894, 11.586], [-3.949, 2.681, 12.63], [-2.038, 0.352, 12.602], [-5.852, 5.01, 12.594], [-6.064, 2.902, 12.561], [-4.144, 0.558, 12.568], [-2.889, 5.56, 12.889], [-0.91, 3.142, 12.882], [-6.165, 0.866, 13.124], [0.963, 6.694, 13.582], [-5.834, 7.008, 15.55], [-3.979, 11.477, 15.271], [-3.533, 8.897, 15.328], [-8.297, 7.961, 15.295], [-8.008, 5.239, 14.711], [-6.114, 9.678, 15.345], [-10.502, 6.225, 15.355], [-8.64, 10.632, 14.92], [-5.163, 8.553, 17.752], [-4.816, 5.888, 17.782], [-2.983, 10.346, 17.704], [-7.695, 9.454, 17.693], [-7.388, 6.764, 17.742], [-5.544, 11.21, 17.65], [-9.857, 7.681, 17.733], [-9.482, 5.007, 17.624], [-4.583, 10.06, 20.077], [-4.216, 7.407, 20.077], [-3.848, 4.754, 20.077], [-7.112, 10.945, 20.077], [-6.744, 8.292, 20.077], [-6.376, 5.639, 20.077], [-9.272, 9.176, 20.077], [-8.904, 6.523, 20.077], [-5.778, 7.113, 22.344], [-3.986, 11.534, 22.344], [-3.618, 8.881, 22.344], [-8.306, 7.997, 22.344], [-7.939, 5.344, 22.344], [-6.146, 9.766, 22.344], [-10.467, 6.228, 22.344], [-8.674, 10.65, 22.344]]}, "structure_relaxed_by_DFT": {"cell_angstrom": [[1.424, 7.075, 0.0], [-7.217, 0.0, 0.0], [0.0, 0.0, 27.844]], "elements": ["Ta", "Ta", "Ta", "N", "N", "Ta", "Ta", "Ta", "N", "Ta", "Ta", "Ta", "N", "N", "Ta", "Ta", "Ta", "N", "Ta", "Ta", "Ta", "N", "N", "Ta", "Ta", "Ta", "N", "Ta", "Ta", "Ta", "N", "N", "Ta", "Ta", "Ta", "N", "Pt", "Pt", "Pt", "Pt", "Pt", "Pt", "Pt", "Pt", "Pt", "Pt", "Pt", "Pt", "Pt", "Pt", "Pt", "Pt", "Pt", "Pt", "Pt", "Pt", "Pt", "Pt", "Pt", "Pt", "Pt", "Pt", "Pt", "Pt", "Pt", "Pt", "Pt", "Pt"], "positions_angstrom": [[-5.259, 1.602, 5.676], [0.049, 3.865, 5.649], [-1.993, 6.359, 5.649], [-0.21, 1.796, 5.5], [-4.072, 6.513, 5.501], [-4.311, 4.387, 5.88], [-2.342, 1.981, 5.88], [1.061, 6.776, 5.95], [-0.458, 5.533, 6.813], [-1.964, 4.3, 7.81], [-0.057, 1.908, 7.843], [-3.933, 6.642, 7.844], [-4.104, 4.486, 7.971], [-2.204, 2.166, 7.97], [-2.381, 0.018, 8.198], [-6.243, 4.736, 8.197], [-4.323, 2.368, 8.208], [-5.792, 1.166, 9.18], [1.369, 7.033, 10.166], [-3.886, 4.672, 10.174], [-1.982, 2.346, 10.174], [-2.176, 0.194, 10.355], [-6.036, 4.906, 10.353], [-6.274, 2.763, 10.476], [-4.325, 0.384, 10.481], [-0.956, 5.131, 10.548], [-2.462, 3.899, 11.568], [-3.968, 2.665, 12.704], [-2.03, 0.346, 12.538], [-5.858, 5.025, 12.531], [-6.077, 2.898, 12.515], [-4.158, 0.554, 12.523], [-2.895, 5.572, 12.877], [-0.911, 3.142, 12.871], [-6.19, 0.852, 13.045], [0.984, 6.72, 13.511], [-5.876, 7.002, 15.484], [-3.974, 11.488, 15.147], [-3.558, 8.903, 15.248], [-8.309, 7.992, 15.173], [-8.014, 5.259, 14.722], [-6.103, 9.691, 15.31], [-10.518, 6.252, 15.325], [-8.636, 10.661, 14.903], [-5.166, 8.557, 17.671], [-4.812, 5.884, 17.693], [-2.988, 10.342, 17.596], [-7.713, 9.443, 17.592], [-7.392, 6.755, 17.657], [-5.542, 11.213, 17.551], [-9.86, 7.68, 17.635], [-9.487, 4.999, 17.541], [-4.57, 10.016, 19.962], [-4.202, 7.363, 19.962], [-3.834, 4.71, 19.962], [-7.098, 10.9, 19.962], [-6.73, 8.247, 19.962], [-6.363, 5.594, 19.962], [-9.259, 9.132, 19.962], [-8.891, 6.479, 19.962], [-5.765, 7.068, 22.228], [-3.973, 11.49, 22.228], [-3.605, 8.837, 22.228], [-8.293, 7.952, 22.228], [-7.925, 5.3, 22.228], [-6.133, 9.721, 22.228], [-10.454, 6.184, 22.228], [-8.661, 10.606, 22.228]]}, "notes_on_the_results": {"warnings": ["By PET-MAD's energies of known phases, these two would react, by 0.45 eV an atom. This is their contact before any new phase has grown."]}, "run_times": ["search of a film's placings with PET-MAD (68 atoms): 38 s on 16 vCPUs (Intel Xeon).", "r²SCAN+rVV10 relaxation of a slab, 5 runs (32 to 68 atoms): 29 to 525 s each on 16 vCPUs (AMD EPYC, Intel Xeon)."]}